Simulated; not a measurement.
{"formula": "LiAuI3", "space_group": "P-1", "property": "electric field gradients and quadrupole couplings", "method": {"name": "r²SCAN+rVV10", "program": "dft", "known_error": "These runs use's own PAW data, which differ from the ground state's."}, "notes": ["The gradients are for atoms at rest. Vzz is the tensor's principal value of largest size. A coupling is the size of eQVzz/h, for the isotope's tabulated quadrupole moment Q (Stone, IAEA, INDC(NDS)-0833, 2021). A site's number counts its element's sites in the structure's order.", "Spin–orbit coupling is left out, which can move the gradients at and beside Au and I. In our tests it moved some heavy elements' by next to nothing, and Bi's in Bi₂Se₃ by over half."], "caution": "The crystal's structure or ground state is in some doubt; see the notes after the results.", "structure": {"cell": {"a": 7.129, "b": 7.131, "c": 7.683, "alpha": 82.28, "beta": 71.56, "gamma": 64.32}, "sites": [["Li", "2i", 0.2336, 0.3159, 0.0582], ["Au", "2i", 0.2953, 0.8246, 0.0611], ["I", "2i", 0.1027, 0.6054, 0.3501], ["I", "2i", 0.1865, 0.6919, 0.824], ["I", "2i", 0.4535, 0.9426, 0.2698]], "relaxed_in": "r²SCAN+rVV10", "starting_structure": "a calculated one from the Alexandria database"}, "values": {"sites": {"Li": {"Vzz_1e21_V_per_m2": -0.021, "asymmetry": 0.57, "isotope": "7Li", "quadrupole_coupling_size_MHz": 0.02, "highest_NQR_line_MHz": 0.011}, "Au": {"Vzz_1e21_V_per_m2": -32.3, "asymmetry": 0.07, "Vzz_axis": "towards a neighbouring I", "isotope": "197Au", "quadrupole_coupling_size_MHz": 427, "highest_NQR_line_MHz": 214}, "I1": {"Vzz_1e21_V_per_m2": 108, "asymmetry": 0.15, "isotope": "127I", "quadrupole_coupling_size_MHz": 1800, "highest_NQR_line_MHz": 538}, "I2": {"Vzz_1e21_V_per_m2": 54.2, "asymmetry": 0.09, "isotope": "127I", "quadrupole_coupling_size_MHz": 902, "highest_NQR_line_MHz": 270}, "I3": {"Vzz_1e21_V_per_m2": 52.5, "asymmetry": 0.21, "isotope": "127I", "quadrupole_coupling_size_MHz": 873, "highest_NQR_line_MHz": 260}}}, "ground_state": {"method": "r²SCAN+rVV10", "program": "dft", "energy_above_hull_meV_per_atom": 63, "magnetic_order": "none"}, "notes_on_the_results": {"notes": ["By Löwdin's projections in the DFT code, Au's d orbitals hold 9.71 electrons, and dxy + dx²−y² − (dxz + dyz)/2 − dz² is +0.15, with z along the axis of Vzz. These counts move charge from anions to cations, so they compare only between sites with like neighbours, and to about 0.03 electron. A positive imbalance makes Vzz more positive, but uneven p orbitals, which aren't counted, often outweigh it.", "The gradient at Au is less sure than the known error says. Those of linear gold(I) were 11 to 38% too small, and those of square-planar gold(III) up to 1.9 mm/s off, most of all where the measured one is near zero.", "The remaining notes are on the crystal's structure and ground state.", "Another structure of this formula, one built by analogy with a form of KAuI₃, in space group P2_1/c, lies 10 meV per atom below the crystal.", "In our tests on compounds of Rh, Ir, Pd, Pt or Au with oxygen or a halogen, so narrow a gap in r²SCAN+rVV10 was typically 45 to 65% narrower than HSE06's, which may itself be too wide."]}, "run_times": {"this_property": ["r²SCAN+rVV10 single point with electric field gradients (10 atoms, 140 k-points): 62 s on 4 vCPUs (Intel Xeon).", "r²SCAN+rVV10 single point (10 atoms, 140 k-points): 22 s on 16 vCPUs (Intel Xeon).", "Together these used 10 vCPU-minutes."]}}